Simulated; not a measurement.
{"formula": "KBiSn2Br8", "space_group": "P2/m", "property": "effective masses", "method": {"name": "r²SCAN+rVV10 without spin–orbit coupling or phonons, as the bare bands' conductivity masses, averaged over each edge's carriers at 300 K", "program": "The DFT code and BoltzTraP2 26.3.1", "known_error": "Without spin–orbit coupling, masses in compounds of Tl, Pb, Bi, Po or At can be far off, and in our tests on two lead chalcogenides were about four times the measured ones or more."}, "notes": ["A carrier's mass is the harmonic mean over directions.", "The distance to the next band is the least at one k-point, among the states within 0.1 eV of the edge.", "Spin–orbit coupling on its heavy atoms can change the masses markedly.", "Coordinates of k are in the reciprocal axes of the conventional cell.", "The remaining notes are on the crystal's structure and ground state.", "Without spin–orbit coupling, the gap in r²SCAN+rVV10 of a compound of Pb, Bi or Po can be far wider than the real one, as it is in PbTe and Bi₂Te₃.", "With spin–orbit coupling a gap in r²SCAN+rVV10 is usually too narrow, so it needn't be nearer the real one than the gap without."], "values": {"electron_mass_mₑ": 0.49, "electron_masses_by_direction_mₑ": {"along [101]": 0.18, "at 3° from [10−1]": 3.3, "along b": 3.3}, "electron_density_of_states_mass_mₑ": 1.4, "effective_density_of_conduction_states_at_300_K_per_cm3": 4.3e+19, "conduction_bottom_at": "zone-boundary point k = (0, 0, 0.5)", "distance_to_the_next_conduction_band_eV": 0.22, "hole_mass_mₑ": 0.66, "hole_masses_by_direction_mₑ": {"at 9° from [10−1]": 0.5, "along b": 0.67, "at 12° from [101]": 0.96}, "hole_density_of_states_mass_mₑ": 0.65, "effective_density_of_valence_states_at_300_K_per_cm3": 1.3e+19, "valence_top_at": "zone-boundary point k = (0, 0.5, 0)", "distance_to_the_next_valence_band_eV": 0.53}, "structure": {"cell": {"a": 6.787, "b": 8.836, "c": 7.107, "beta": 90.91}, "sites": [["K", "1a", 0, 0, 0], ["Bi", "1b", 0, 0.5, 0], ["Sn", "2l", 0.5, 0.2477, 0.5], ["Br", "2m", 0.2635, 0, 0.6297], ["Br", "2n", 0.2298, 0.5, 0.6629], ["Br", "4o", 0.2587, 0.2721, 0.1503]], "relaxed_in": "r²SCAN+rVV10", "starting_structure": "a calculated one from the Alexandria database"}, "ground_state": {"method": "r²SCAN+rVV10", "program": "dft", "energy_above_hull_meV_per_atom": 55, "magnetic_order": "none"}, "run_times": {"this_property": ["r²SCAN+rVV10 single point with band energies, 6 runs (12 atoms, 24 k-points): from 9 s (bands at 266 k-points) to 19 s (bands at 320 k-points) on 16 vCPUs, summing to 78 s.", "BoltzTraP2, band interpolation and Boltzmann transport (12 atoms, 4 bands, 796 irreducible k-points): 27 s on 4 vCPUs (AMD EPYC).", "Together these used 23 vCPU-minutes."]}}